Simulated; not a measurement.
{"formula": "BaSn5", "space_group": "P6/mmm", "property": "the elastic constants, and the bulk, shear and Young's moduli, in HSE06+D3", "method": {"name": "small strains in HSE06, starting from the crystal as relaxed in HSE06+D3", "program": "dft", "run_in": "HSE06+D3", "as_run": ["The DFT code strained the relaxed crystal in HSE06+D3. Its stresses are corrected for a coarse k-mesh by runs of r²SCAN+rVV10. r²SCAN+rVV10 has next to no gap there, so a second coarse mesh checks that correction."], "by_quantity": ["bulk modulus: HSE06+D3, Hill's mean"], "in_general": "The crystal is relaxed in HSE06, with D3 dispersion if its ground state is in HSE06+D3 or has layers, chains or molecules, and strained slightly along each independent direction, in its magnetic order. Each cell's atoms are relaxed on a coarse k-mesh, and r²SCAN's change of stress on a fine one corrects for that, except in magnetic, correlated or nearly gapless insulators. The moduli are Hill's means at 0 K. The DFT code relaxes the crystal and each strained cell's atoms, and gives the stresses. Our own scripts combine them and fit the constants.", "caveats": ["Those differ slightly, which adds to the error of any difference between the runs, and can by itself fail a check."]}, "notes": ["The DFT code strained the relaxed crystal in HSE06+D3. Its stresses are corrected for a coarse k-mesh by runs of r²SCAN+rVV10. r²SCAN+rVV10 has next to no gap there, so a second coarse mesh checks that correction."], "structure": {"cell": {"a": 5.239, "c": 6.996}, "sites": [["Ba", "1a", 0, 0, 0], ["Sn", "1b", 0, 0, 0.5], ["Sn", "4h", "1/3", "2/3", 0.2871]], "relaxed_in": "HSE06+D3", "starting_structure": "a calculated one from the Materials Project"}, "values": {"bulk_modulus_in_HSE06+D3_in_GPa": 49, "shear_modulus_in_HSE06+D3_in_GPa": 25, "Young's_modulus_in_HSE06+D3_in_GPa": 65}, "notes_on_the_results": {"notes": ["Elastic constants in GPa (atoms relaxed under strains of about 2%, x along a and y in the plane of a and b): C₁₁ = 92.8, C₁₂ = 58.6, C₁₃ = 18.2, C₃₃ = 77.0, C₄₄ = 30.5.", "A polycrystal, by Hill's mean: bulk modulus 48.8 GPa, shear modulus 25.3 GPa, Young's modulus 64.7 GPa, Poisson's ratio 0.28.", "With 180 k-points on the coarse mesh in place of 100, the bulk and shear moduli are 48.7 and 23.6 GPa, and single strains' stiffnesses move by up to 16%.", "Held at HSE06+D3's lattice and not its own, and with its atoms relaxed, r²SCAN+rVV10 gives a bulk modulus of 57.7 GPa and a shear modulus of 23.3 GPa."], "on_the_method": {"caveats": ["With 180 k-points on the coarse mesh in place of 100, the bulk and shear moduli are 48.7 and 23.6 GPa, and single strains' stiffnesses move by up to 16%."]}}, "run_times": {"this_calculation": ["r²SCAN+rVV10 relaxation in a fixed cell for the elastic constants, 5 runs (6 atoms, 1,690 k-points): from 22 s to 2.3 min (both of those: 5 steps) on 16 vCPUs, summing to 5.5 min.", "HSE06+D3 relaxation in a fixed cell for the elastic constants, 4 runs (6 atoms, 100 k-points): from 48 s (3 steps) to 3.6 min (5 steps) on 16 vCPUs, summing to 7.4 min.", "r²SCAN+rVV10 single point for the elastic constants, 8 runs (6 atoms): from 6 s (100 k-points) to 14 s (180 k-points) on 4 vCPUs (Intel Xeon), summing to 77 s.", "r²SCAN+rVV10 single point for the elastic constants, 2 runs (6 atoms, 1,690 k-points): 27 to 31 s each on 4 vCPUs (Intel Xeon).", "r²SCAN+rVV10 single point for the elastic constants, 2 runs (6 atoms, 1,690 k-points): 14 to 21 s each on 16 vCPUs.", "HSE06+D3 single point for the elastic constants, 4 runs (6 atoms, 180 k-points): 27 to 81 s each on 16 vCPUs (AMD EPYC), summing to 3.3 min.", "Together these used 4.6 vCPU-hours."]}}